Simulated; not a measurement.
{"formula": "Ba2SrWO6", "space_group": "R-3", "property": "doping limits", "method": {"name": "r²SCAN supercells of the charged native defects, at one k-point, corrected for their size, and set against HSE06's band edges", "program": "VASP 6.6.1, with our DFT code for the band edges and the permittivity, and pydefect 0.10.1 for the correction", "known_error": "Where two crystals' limits differed by 0.75 eV or more, the one with the lower value had reached the higher measured carrier density in 26 of 26 p-type pairs, mostly against three oxides, and 36 of 47 n-type ones, and in wide gaps the limits can be too hopeful by 0.7 eV or more."}, "notes": ["The limits are from vacancies of Ba, Sr, W and O; the vacancy of a whole WO₆ ion; interstitial Ba, Sr, W and O; the antisites O on Ba, O on Sr, O on W, Ba on O, Sr on O, W on O, W on Ba, W on Sr and Sr on W. Net charges are in brackets, with any spin. With its electrons paired, each is taken at its usual charges, or, if it has none, at growing charges of both signs, up to one that is too great for it, and beyond 4 only as far as its ions' full charges lead. Unpaired electrons are tried where one of those states has a level for them. A listed state needn't be the defect's stable one anywhere in the gap, and at a high charge may include carriers that the host traps beside it. No molecular ion was calculated as an interstitial. The supercell has 60 atoms, and its images lie 10.4 Å apart. There, at one mean-value k-point, away from Γ, VASP relaxed 78 defect structures with PBEsol, and then, with r²SCAN, each defect's best at each charge that it held. A relaxation stops, often at its first step in the second functional, once it is predicted to gain under 4 meV more in the first or 8 meV in the second, and that gain is counted. One that runs out of steps may have up to 50 meV left. The size correction (after Kumagai and Oba) uses a static permittivity of 21 to 43 by axis.", "A limit is the Fermi level at which the first of these native defects costs nothing, and says nothing of whether a dopant dissolves or is shallow.", "The remaining notes are on the crystal's structure and ground state.", "In a wide-gap oxide of Ti, V, Nb, Ta, Mo or W, the gap in r²SCAN is typically 0 to 15% below the measured edge of absorption, by our tests."], "caution": "Some of these results are doubtful; see the notes after them.", "structure": {"cell": {"a": 6.125, "c": 14.634}, "sites": [["Ba", "6c", 0, 0, 0.2525], ["Sr", "3a", 0, 0, 0], ["W", "3b", 0, 0, 0.5], ["O", "18f", 0.0444, 0.4612, 0.2426]], "relaxed_in": "r²SCAN", "starting_structure": "a calculated one from the Materials Project"}, "values": {"host_band_gap_eV": 4.44, "p_type_limit_above_valence_band_eV": 1.87, "n_type_limit_below_conduction_band_eV": -0.13, "growth_for_these_limits": "the best for each doping", "are_only_lower_bounds": true}, "ground_state": {"method": "r²SCAN", "program": "our DFT code", "energy_above_hull_meV_per_atom": 0, "magnetic_order": "none"}, "notes_on_the_results": {"notes": ["Aligned by the mean electrostatic potential, HSE06's valence-band top lies 0.72 eV below r²SCAN's, and its conduction-band bottom 0.36 eV above r²SCAN's, whose gap is 3.36 eV with the supercell's settings. These values leave out spin–orbit coupling, which narrows the ground state's gap by 0.02 eV. HSE06 can make a gap this wide too narrow, and both limits too hopeful. In our tests the limits were up to 0.7 eV too hopeful in main-group oxides and nitrides, and the gaps fell shortest in salts, while those of titanates and a tantalate were about right. The chemical potentials are bounded by the crystal's competing phases, calculated in our DFT code with r²SCAN at 0 K, and by O₂ at 1000 K and 1 bar, with free energies from CODATA and the NIST-JANAF tables. Any lower form of its own formula is ignored.", "p-type limit: 1.87 eV, counted from the valence-band top into the gap. With the Fermi level there, W on Sr (4+) costs nothing. This is in the growth that favours p-type doping most, with chemical potentials, counted from the elements at 0 K, of −4.42 eV for Ba, −4.85 eV for Sr, −9.65 eV for W and −1.10 eV for O, in equilibrium with O₂ gas at 1000 K and 1 bar, solid BaO from the Materials Project and solid SrO from the Materials Project.", "In that growth, with the Fermi level at the valence-band top, the formation energies, in the order in which the donors would pin it, are −7.46 eV for W on Sr (4+), −2.90 eV for the O vacancy (2+), 0.79 eV for interstitial Ba (3+, spin 1/2), 0.58 eV for interstitial Sr (2+), 2.32 eV for O on W (3+, spin 1/2), 1.61 eV for O on Sr (2+), 1.68 eV for interstitial Ba (2+), 3.17 eV for O on W (2+), 2.38 eV for O on Sr (+, spin 1/2), 4.73 eV for O on W (+, spin 1/2) and 5.61 eV for interstitial Ba (+, spin 1/2). For the WO₆ vacancy (6+), interstitial W (6+), O on Ba (2+), O on Ba (4+), Ba on O (2+), Ba on O (4+), Sr on O (2+), Sr on O (4+), W on O (2+), W on O (4+), W on O (6+), W on O (8+) and W on Ba (4+) there is only a rough estimate from PBEsol, by which each would pin the Fermi level later. W on Sr (4+) has 6 O at 1.93 to 1.98 Å, where Sr had 6 O at 2.43 Å.", "n-type limit: −0.13 eV, counted from the conduction-band bottom into the gap, and so inside the band. Only with the Fermi level there would the Sr vacancy (2−) cost nothing. In a gap this wide, the error in that edge leaves it open whether n-type doping is hindered. This is in the growth that favours n-type doping most, with chemical potentials, counted from the elements at 0 K, of −1.20 eV for Ba, −1.63 eV for Sr, 0.00 eV for W and −4.32 eV for O, in equilibrium with elemental W, solid BaO from the Materials Project and solid SrO from the Materials Project.", "In that growth, with the Fermi level at the conduction-band bottom, the formation energies, in the order in which the acceptors would pin it, are 0.25 eV for the Sr vacancy (2−), 0.50 eV for the Ba vacancy (2−), 2.66 eV for O on Ba (4−), 2.97 eV for Sr on W (4−), 1.76 eV for interstitial O (2−), 3.94 eV for O on Ba (3−, spin 1/2), 4.95 eV for Sr on W (3−, spin 1/2), 5.36 eV for O on Sr (2−), 5.71 eV for O on Ba (2−), 3.34 eV for interstitial O (−, spin 1/2), 9.33 eV for W on O (2−), 7.60 eV for O on Sr (−, spin 1/2), 15.81 eV for O on W (2−, spin 1), 7.98 eV for O on Ba (−, spin 1/2) and 18.00 eV for O on W (−, spin 3/2). For the W vacancy (6−), O on Sr (4−), O on W (4−), O on W (6−), O on W (8−) and O on W (3−) there is only a rough estimate from PBEsol, by which each would pin the Fermi level later. Around the Sr vacancy (2−), its 6 nearest O (at first 2.43 Å away) move about 0.05 Å outwards.", "O on Sr (4+), O on Sr (3+), O on W (4+) and W on Sr (5+) are left out, since each doesn't hold that charge here, and takes electrons from the valence band or from distant atoms. Ba on O (2−), Ba on O (−), Sr on O (2−), Sr on O (−), W on O (4−) and W on O (−) are left out, since each doesn't hold that charge here, and gives electrons to the conduction band or to distant atoms. Whether a defect holds a charge was tested only in PBEsol or r²SCAN, so a state that is left out might be held with the Fermi level between r²SCAN's band edge and HSE06's. The n-type limit lies beyond r²SCAN's own band edge, so such a state could pin the Fermi level sooner. A hole or an electron in a wide orbital that is made of a band's own states is taken to move with that band's edge from r²SCAN to HSE06. The formation energies above include that change, which is 0.72 eV for W on O (2−).", "A self-trapped electron in the perfect crystal, which isn't counted here, costs nothing with the Fermi level 0.29 eV below the conduction-band bottom, so by this method it pins the Fermi level there first.", "Another form of this crystal is 1 meV per atom lower, so this one may be unstable to a distortion that this supercell can't hold."]}, "run_times": {"this_property": ["Our DFT code, r²SCAN single point (10 atoms, 4×4×4 k-mesh): 7 s on 4 vCPUs (AMD EPYC).", "Our DFT code, HSE06 single point with band energies (10 atoms, 3×3×3 k-mesh, bands at 2 k-points): 21 s on 16 vCPUs (AMD EPYC).", "Our DFT code, r²SCAN single point with band energies (10 atoms, 5×5×5 k-mesh, bands at 4 k-points): 6 s on 4 vCPUs (AMD EPYC).", "Our DFT code, r²SCAN DFPT Γ-point phonons, permittivity and Born charges with their ground state (10 atoms, 4×4×4 k-mesh, further k-points of its own for the field's response): 17 s on 16 vCPUs (AMD EPYC).", "pydefect, finite-size charge corrections, 106 runs: 2 to 4 s each on 4 vCPUs, summing to 4.5 min.", "Its runs, timed or not, include those on the perfect crystal, and any on an element, but not those behind its hull of competing phases."]}}